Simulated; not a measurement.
{"material": "amorphous SiO₂/largely crystalline HfO₂ with an oxide layer of 50% Ge and 50% Pm", "family": "dipole layers between amorphous silica and largely crystalline hafnia", "design": {"dopant": "Pm", "codopant": "Ge", "share": 50}, "added_cations_1e14_per_cm2": {"Ge": 3.63, "Pm": 3.63}, "method": "Learned potentials made this structure. NEP89 quenched the two films, and PET-MAD relaxed them, and then, with every mass set to 25 u, melted the middle of the stack at 5000 K, held it at 3200 K for 4.5 ps, cooled it to 1400 K in 9 ps and then to 100 K, and relaxed it. r²SCAN in our DFT code at 500 eV (PAW, Γ point, dipole correction) then relaxed it for up to 12 steps, towards 0.12 eV/Å. Atoms tagged 0 stayed where the potentials put them, and those tagged 2 moved as one body. The undoped stacks' and crystalline oxides' values were calculated beforehand in our DFT code, with the same PAW files. A threshold shift is the vacuum step of a blank, which is the same stack with a layer of HfO₂, less this stack's. The learned potential is poor for open 4f shells, so it melted La in place of Pm, and only the DFT relaxation tells the two apart. There Pm is trivalent, with its 4f electrons held in the core, so their levels are left out of the gap.", "check_against_measurements": "This method missed its check: for six elements, differences between mean shifts were 0.32 V off, where 0.25 was allowed and predicting no change gives 0.44. That supports a large change's direction, and not its size. The other quantities are unchecked. No measured shift was compared for Ge. No measured shift was compared for Pm.", "limits": "There is no silicon channel, gate metal or fixed charge, and the layer was put at the interface by hand. The potentials have no explicit long-range electrostatics. PET-MAD's energies favour large dipoles more than r²SCAN's do, so it probably exaggerates differences between layers. The slab's free faces can set its gap. The melt's height is fixed by an assumed volume for each oxide, which the added thickness mostly repeats.", "note": "This is one small glass. Its step scatters from glass to glass by 0.6 to 1.2 V, depending on the layer, so only the mean of many is a prediction. A state's shares are as our DFT code divides it among the atoms, and another division would give other shares.", "caution": "Some of these results are doubtful; see the notes after them.", "zero_of_the_shifts": "The blank only adds HfO₂ to HfO₂, which should shift nothing, yet its vacuum step lies 0.26 ± 0.05 V from that of the stack with no layer, for an unknown cause. So the zero of these shifts is unsure by about that much, and those from the blank were mostly more negative than the measured ones. This layer's mean shift is negative from the blank and positive from the stack with no layer, so the calculation doesn't show which way it moves a threshold.", "threshold_shift_of_all_cells_V": {"mean": -0.233, "standard_error": 0.072, "cells": 126, "mean_from_the_stack_with_no_layer": 0.036}, "r2SCAN": {"vacuum_step_hafnia_less_silica_eV": -1.767, "slab_gap_eV": 4.248, "highest_filled_state_shares": {"Si": 0.02, "O": 0.96, "Hf": 0.01, "Ge": 0.01, "Pm": 0.01}, "lowest_empty_state_shares": {"Si": 0.03, "O": 0.58, "Hf": 0.23, "Ge": 0.11, "Pm": 0.06}, "threshold_shift_V": 0.074, "largest_force_left_eV_per_angstrom": 0.796, "dopants": {"Ge": {"effective_coordination_number": 3.97, "oxygen_bond_angstrom": 1.763, "share_of_its_oxygens_on_Si": 0.33, "share_of_its_oxygens_on_Hf": 0.47}, "Pm": {"effective_coordination_number": 6.36, "oxygen_bond_angstrom": 2.432, "share_of_its_oxygens_on_Si": 0.3, "share_of_its_oxygens_on_Hf": 0.65}}, "Si_O_Si_bridges": 42, "oxygens_on_one_Si": 12, "O_O_bonds": 0}, "structure_from_the_learned_potentials": {"cell_angstrom": [10.5, 10.5, 29.0], "elements": "Si O O O O O Si O O O O O Si Si O Si O O O Si O O O Si O Si Si Si O O Si Si O Si Si Si O O O Si Si O Si O O Si O O O O O Si O Si O O O O Si O Si O Si O O O O O O O O O O O O O O O Hf Hf O O O O O Hf Hf Hf Hf O O O O O O O Hf O Hf Hf O Hf O Hf Hf O O O O O Hf O O O O O O Hf O O O Hf O O Hf Hf O Hf O O Hf O Hf Hf O Hf O O O O O O Hf Hf O O O O O O O O Ge O Pm Pm Ge Ge Pm Pm Ge O O O O O", "tags": "1101111100111111100001001000011101100010000010000010101010100010111001111112221212212121112122112122222122211121121221121211111222122122111222111111111111111111111111", "positions_angstrom": [[9.942, 0.673, 11.422], [0.516, 4.063, 16.76], [5.498, 1.942, 7.727], [5.079, 7.804, 11.753], [9.088, 1.624, 12.465], [3.636, 8.288, 9.644], [2.651, 7.04, 9.304], [2.043, 0.148, 14.469], [8.62, 5.064, 6.627], [3.021, 6.167, 7.933], [3.194, 1.444, 12.437], [8.528, 4.044, 11.419], [5.022, 8.766, 10.404], [8.486, 3.097, 12.747], [8.757, 7.219, 18.154], [1.606, 5.133, 11.421], [8.474, 6.676, 11.537], [2.45, 4.68, 5.724], [6.457, 4.384, 7.956], [3.416, 8.642, 6.188], [3.221, 0.674, 7.367], [8.396, 5.659, 9.166], [1.993, 8.897, 6.984], [6.089, 3.212, 6.904], [1.678, 5.587, 13.004], [8.752, 9.887, 7.249], [2.376, 6.126, 6.418], [6.188, 8.374, 7.739], [5.011, 3.895, 5.901], [3.773, 1.946, 9.893], [2.219, 6.484, 14.239], [3.422, 2.641, 11.346], [9.232, 0.253, 5.949], [9.012, 5.419, 10.649], [7.917, 6.577, 13.048], [0.744, 7.982, 7.51], [3.233, 3.182, 7.719], [9.786, 8.64, 7.421], [1.141, 7.616, 9.044], [7.53, 5.58, 7.743], [8.826, 3.444, 6.528], [0.48, 1.343, 7.567], [0.002, 1.269, 6.007], [3.533, 9.895, 5.157], [2.639, 6.064, 10.591], [3.462, 3.5, 6.12], [7.404, 2.807, 6.057], [4.726, 8.61, 7.121], [8.807, 0.345, 8.568], [3.287, 2.171, 5.213], [2.917, 9.226, 12.462], [3.953, 1.818, 8.268], [0.865, 0.303, 12.085], [2.821, 0.724, 5.76], [1.242, 7.775, 14.504], [9.991, 2.781, 5.6], [6.882, 2.731, 13.015], [9.069, 2.975, 8.07], [4.23, 8.414, 12.994], [6.768, 6.92, 7.321], [9.789, 1.638, 8.627], [0.836, 6.633, 6.58], [2.267, 0.17, 12.824], [7.237, 9.408, 7.075], [5.38, 10.199, 11.004], [10.28, 1.663, 10.156], [2.087, 3.58, 11.27], [3.229, 7.18, 5.507], [1.272, 0.677, 5.246], [0.138, 5.331, 10.764], [4.366, 2.075, 16.221], [6.192, 8.391, 9.34], [8.665, 3.728, 18.206], [8.78, 5.462, 20.153], [2.548, 5.759, 15.659], [9.957, 5.37, 23.793], [1.9, 5.375, 23.832], [7.468, 3.627, 22.024], [4.756, 10.492, 19.67], [0.752, 0.12, 23.413], [6.18, 0.059, 18.25], [9.994, 3.619, 21.836], [1.901, 8.869, 23.833], [6.021, 5.21, 19.918], [4.701, 5.381, 23.774], [9.944, 0.18, 19.651], [3.332, 8.874, 22.298], [9.977, 3.509, 19.684], [1.785, 5.342, 17.624], [3.491, 8.784, 20.093], [4.703, 1.881, 23.776], [0.775, 9.059, 19.608], [9.994, 7.121, 21.837], [4.742, 7.126, 21.816], [0.668, 5.206, 19.389], [8.857, 10.283, 17.899], [8.585, 5.377, 22.32], [0.964, 7.217, 17.881], [8.584, 1.877, 22.32], [0.752, 7.122, 23.415], [7.47, 7.129, 22.025], [5.993, 0.129, 23.408], [4.701, 8.879, 23.772], [2.367, 8.736, 18.288], [0.753, 3.621, 23.415], [2.214, 0.121, 22.015], [4.742, 3.624, 21.82], [3.439, 0.023, 18.162], [8.829, 1.82, 20.252], [3.556, 6.928, 18.118], [5.994, 3.628, 23.408], [3.283, 8.661, 16.183], [5.99, 8.769, 20.02], [7.141, 5.379, 23.837], [4.102, 1.914, 20.078], [2.216, 3.624, 22.018], [9.957, 8.878, 23.792], [8.521, 7.483, 15.609], [4.556, 3.662, 11.97], [1.903, 1.871, 23.832], [7.964, 5.533, 16.388], [5.994, 7.129, 23.405], [2.976, 3.8, 18.15], [9.718, 9.136, 15.523], [4.858, 7.002, 19.765], [7.514, 5.42, 18.48], [5.077, 9.385, 13.95], [3.333, 1.874, 22.301], [7.144, 1.88, 23.843], [7.466, 0.131, 22.026], [4.491, 3.844, 19.556], [7.141, 8.88, 23.838], [3.332, 5.376, 22.3], [7.344, 8.838, 18.53], [2.213, 7.124, 22.013], [8.584, 8.88, 22.319], [5.599, 4.318, 17.669], [5.15, 4.356, 14.82], [6.914, 8.45, 16.413], [4.741, 0.127, 21.819], [9.961, 1.871, 23.789], [9.992, 0.118, 21.833], [10.206, 7.151, 19.573], [9.054, 3.631, 16.066], [3.484, 5.414, 20.239], [0.613, 1.839, 19.098], [6.617, 5.565, 12.989], [7.572, 0.262, 15.087], [1.21, 9.951, 16.961], [6.182, 7.035, 18.209], [9.152, 3.653, 14.08], [9.094, 6.267, 14.118], [5.755, 4.071, 13.162], [7.21, 2.737, 16.056], [5.362, 10.456, 16.025], [7.141, 10.177, 12.615], [5.599, 3.298, 16.219], [8.999, 0.167, 16.106], [1.896, 1.845, 17.096], [4.898, 6.745, 16.14], [1.696, 9.191, 15.451], [8.975, 9.927, 11.302], [7.425, 7.958, 13.778], [8.755, 8.912, 20.14], [3.726, 7.081, 13.839], [9.919, 1.664, 16.152]]}, "structure_after_r2SCAN": {"cell_angstrom": [10.5, 10.5, 29.0], "elements": "Si O O O O O Si O O O O O Si Si O Si O O O Si O O O Si O Si Si Si O O Si Si O Si Si Si O O O Si Si O Si O O Si O O O O O Si O Si O O O O Si O Si O Si O O O O O O O O O O O O O O O Hf Hf O O O O O Hf Hf Hf Hf O O O O O O O Hf O Hf Hf O Hf O Hf Hf O O O O O Hf O O O O O O Hf O O O Hf O O Hf Hf O Hf O O Hf O Hf Hf O Hf O O O O O O Hf Hf O O O O O O O O Ge O Pm Pm Ge Ge Pm Pm Ge O O O O O", "tags": "1101111100111111100001001000011101100010000010000010101010100010111001111112221212212121112122112122222122211121121221121211111222122122111222111111111111111111111111", "positions_angstrom": [[9.753, 0.509, 11.349], [-0.216, 4.31, 16.446], [5.498, 1.942, 7.727], [4.903, 7.644, 11.643], [8.66, 1.381, 12.259], [3.576, 8.265, 9.58], [2.598, 7.007, 9.292], [2.108, 0.188, 14.298], [8.62, 5.064, 6.627], [3.021, 6.167, 7.933], [3.086, 1.435, 12.294], [8.278, 3.789, 11.107], [4.959, 8.679, 10.354], [8.094, 2.884, 12.452], [7.993, 7.276, 17.876], [1.438, 5.038, 11.279], [8.633, 6.32, 11.788], [2.45, 4.68, 5.724], [6.457, 4.384, 7.956], [3.416, 8.642, 6.188], [3.221, 0.674, 7.367], [8.295, 5.731, 9.191], [1.993, 8.897, 6.984], [6.089, 3.212, 6.904], [1.338, 5.542, 12.848], [8.752, 9.887, 7.249], [2.376, 6.126, 6.418], [6.188, 8.374, 7.739], [5.011, 3.895, 5.901], [3.727, 1.871, 9.856], [1.849, 6.506, 14.034], [3.284, 2.638, 11.221], [9.232, 0.253, 5.949], [8.904, 5.224, 10.601], [7.839, 6.292, 13.186], [0.744, 7.982, 7.51], [3.233, 3.182, 7.719], [9.786, 8.64, 7.421], [1.101, 7.6, 9.041], [7.53, 5.58, 7.743], [8.826, 3.444, 6.528], [0.48, 1.343, 7.567], [0.002, 1.269, 6.007], [3.533, 9.895, 5.157], [2.518, 6.012, 10.561], [3.462, 3.5, 6.12], [7.404, 2.807, 6.057], [4.726, 8.61, 7.121], [8.807, 0.345, 8.568], [3.287, 2.171, 5.213], [2.749, 9.202, 12.249], [3.953, 1.818, 8.268], [0.653, 0.309, 12.147], [2.821, 0.724, 5.76], [0.958, 7.886, 14.226], [9.991, 2.781, 5.6], [6.491, 2.611, 12.747], [9.069, 2.975, 8.07], [4.011, 8.318, 12.814], [6.768, 6.92, 7.321], [9.789, 1.638, 8.627], [0.836, 6.633, 6.58], [2.157, 0.166, 12.647], [7.237, 9.408, 7.075], [5.329, 10.077, 11.02], [10.217, 1.572, 10.174], [1.909, 3.491, 11.137], [3.229, 7.18, 5.507], [1.272, 0.677, 5.246], [0.018, 5.092, 10.528], [3.784, 2.038, 16.049], [6.167, 8.345, 9.335], [7.985, 3.909, 17.85], [7.978, 5.538, 19.893], [2.074, 5.837, 15.49], [9.109, 5.45, 23.516], [1.052, 5.455, 23.556], [6.62, 3.707, 21.748], [3.89, 10.59, 19.39], [-0.096, 0.2, 23.136], [5.262, 0.064, 17.907], [9.147, 3.699, 21.559], [1.054, 8.949, 23.556], [5.201, 5.283, 19.678], [3.854, 5.461, 23.498], [9.123, 0.289, 19.399], [2.485, 8.954, 22.021], [9.198, 3.594, 19.384], [1.105, 5.43, 17.396], [2.674, 8.824, 19.829], [3.856, 1.961, 23.499], [-0.061, 9.134, 19.306], [9.146, 7.201, 21.56], [3.895, 7.206, 21.539], [-0.109, 5.288, 19.144], [8.038, 10.457, 17.667], [7.737, 5.457, 22.044], [0.178, 7.274, 17.622], [7.737, 1.957, 22.043], [-0.095, 7.202, 23.138], [6.622, 7.209, 21.748], [5.145, 0.209, 23.131], [3.854, 8.959, 23.495], [1.539, 8.795, 18.061], [-0.094, 3.701, 23.138], [1.366, 0.201, 21.738], [3.894, 3.704, 21.543], [2.357, 0.204, 18.144], [8.008, 1.932, 19.966], [2.78, 6.972, 17.864], [5.147, 3.708, 23.131], [3.066, 8.778, 16.042], [5.166, 8.889, 19.792], [6.294, 5.459, 23.56], [3.359, 2.006, 19.835], [1.369, 3.704, 21.741], [9.11, 8.958, 23.515], [7.932, 7.587, 15.669], [4.336, 3.765, 11.738], [1.056, 1.951, 23.556], [6.83, 5.666, 16.186], [5.147, 7.209, 23.128], [2.16, 3.779, 17.904], [8.962, 9.25, 15.455], [4.034, 7.097, 19.511], [6.678, 5.46, 18.244], [4.906, 9.232, 13.754], [2.486, 1.954, 22.024], [6.297, 1.96, 23.566], [6.619, 0.211, 21.749], [3.679, 3.916, 19.294], [6.294, 8.96, 23.562], [2.485, 5.456, 22.023], [6.51, 8.963, 18.302], [1.366, 7.204, 21.736], [7.737, 8.96, 22.042], [4.804, 4.377, 17.416], [4.56, 4.327, 14.532], [6.214, 8.523, 16.179], [3.893, 0.207, 21.542], [9.114, 1.951, 23.512], [9.145, 0.198, 21.557], [9.41, 7.191, 19.312], [8.39, 4.019, 15.654], [2.65, 5.482, 19.956], [-0.198, 1.911, 18.81], [6.487, 5.402, 12.949], [6.997, 0.391, 14.792], [0.689, 9.92, 16.481], [5.429, 7.147, 18.04], [8.766, 3.516, 13.732], [8.699, 5.92, 14.573], [5.46, 4.009, 13.025], [6.621, 2.909, 15.732], [4.878, 10.514, 15.616], [7.051, 9.926, 12.552], [4.961, 3.317, 15.984], [8.369, 0.364, 15.892], [1.174, 1.878, 16.909], [4.368, 6.709, 15.997], [1.603, 9.236, 15.162], [8.913, 9.674, 11.243], [7.362, 7.795, 13.633], [7.927, 9.009, 19.87], [3.395, 7.047, 13.69], [9.317, 1.838, 15.96]]}, "notes_on_the_results": {"known_limit": "Where our DFT code holds a lanthanide's 4f shell in the core, it uses pslibrary's PAW files with an added f projector. That projector was set by agreement with VASP, so a repeat in VASP isn't wholly independent. "}, "run_times": ["melt and quench of 2 cells with the learned potential PET-MAD, 64 runs (166 atoms): 2,229 to 7,440 s each on 4 vCPUs (AMD EPYC, Intel Xeon).", "r²SCAN relaxation in our DFT code, 127 runs (166 atoms): 146 to 2,264 s each on 16 vCPUs (AMD EPYC, Intel Xeon).", "HSE06 single point in our DFT code, 4 runs (166 atoms): 524 to 1,050 s each on 16 vCPUs (AMD EPYC, Intel Xeon)."]}